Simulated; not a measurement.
{"formula": "Ru2GaAl", "space_group": "P4/mmm", "property": "relaxed structure and formation energy", "method": {"name": "r²SCAN", "program": "dft", "known_error": "On alloys and other crystals with few anions or none in our tests, it missed measured formation enthalpies by 0.05 eV per atom and volumes by 1.5% on average. Its competing phases and elements may have used any of our builds. Put on one zero, their energies agreed within 0.13 meV per atom in nine of ten, but about one magnetic run in fifty ended in another state."}, "notes": ["A learned potential took the relaxation's first steps, and DFT finished it. No distortion of lower symmetry was looked for, except any that an order of spins or orbitals brings, so the crystal may be unstable against one.", "The hull is built from a list of measured and predicted phases of these elements, in the same method. Most of those were relaxed by a learned potential and then loosely by DFT, which in a few left the potential's cell as it was.", "In our tests the cohesive energies of 22 transition metals missed by 0.4 eV per atom on average, and a compound carries its elements' errors in proportion.", "The states at the Fermi level are averaged over about 0.1 eV.", "The formation energy is relative to hcp Ru, α-Ga and fcc Al."], "values": {"formation_energy_eV_per_atom": -0.525, "energy_above_hull_meV_per_atom": 0, "cohesive_energy_eV_per_atom": 5.28, "band_gap_eV": 0.0, "states_at_fermi_level_per_eV_per_atom": 0.84, "unenhanced_sommerfeld_coefficient_mJ_per_K2_per_mol_of_atoms": 1.97, "density_g_per_cm3": 9.29, "volume_Å3_per_atom": 13.36, "magnetic_order": "none", "dimensions_of_bonding": 3, "is_polar": false, "nearest_neighbours_Å": {"Ru–Al": 2.59, "Ru–Ga": 2.59}, "neighbours": {"Ru": "4 Ga at 2.59 Å, 4 Al at 2.59 Å and 6 Ru at 2.99 Å", "Ga": "8 Ru at 2.59 Å, 4 Al at 2.99 Å and 2 Ga at 2.99 Å", "Al": "8 Ru at 2.59 Å, 4 Ga at 2.99 Å and 2 Al at 2.99 Å"}, "lowest_mixture_of_other_formulas": [{"formula": "Ru3GaAl2", "space_group": "Cmmm", "share_of_atoms": 0.5, "formation_energy_eV_per_atom": -0.59, "structure_is_from": "Alexandria"}, {"formula": "Ru3Ga2Al", "space_group": "Cmmm", "share_of_atoms": 0.5, "formation_energy_eV_per_atom": -0.46, "structure_is_from": "Alexandria"}], "energy_above_that_mixture_meV_per_atom": 0}, "structure": {"cell": {"a": 4.226, "c": 2.992}, "sites": [["Ru", "2e", 0, 0.5, 0.5], ["Ga", "1a", 0, 0, 0], ["Al", "1c", 0.5, 0.5, 0]], "relaxed_in": "r²SCAN", "before_relaxation": {"source": "a calculated one from the Alexandria database", "space_group": "P4/mmm", "cell": {"a": 4.268, "c": 3.015}, "sites": [["Ru", "2e", 0, 0.5, 0.5], ["Ga", "1a", 0, 0, 0], ["Al", "1c", 0.5, 0.5, 0]]}}, "notes_on_the_results": {"notes": ["No lower state came from starting with parallel or opposed spins."]}, "run_times": {"relaxation_and_ground_state": ["The learned potential PET-MAD, first guess at the structure, which DFT may not use (4 atoms): 14 s on 4 vCPUs (AMD EPYC).", "r²SCAN single point, 11 runs: from 5 s (4 atoms, 588 k-points, light settings) to 9 s (8 atoms, 288 k-points, spin-polarised, light settings) on 4 vCPUs (AMD EPYC), summing to 74 s.", "r²SCAN relaxation (4 atoms, 686 k-points, 5 steps): 8 s on 4 vCPUs (AMD EPYC).", "r²SCAN relaxation (4 atoms, 3,872 k-points, 4 steps): 10 s on 16 vCPUs (AMD EPYC).", "r²SCAN single point with band energies (4 atoms, 784 k-points, bands at 354 k-points): 6 s on 4 vCPUs (AMD EPYC).", "Together these used 9.5 vCPU-minutes."]}}